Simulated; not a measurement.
{"formula": "WMoTe2Se2", "space_group": "P3m1", "property": "effective masses", "method": {"name": "r²SCAN+rVV10 without spin–orbit coupling or phonons, as the bare bands' conductivity masses, averaged over each edge's carriers at 300 K", "program": "The DFT code and BoltzTraP2 26.3.1"}, "notes": ["A carrier's mass is the harmonic mean over directions.", "The distance to the next band is the least at one k-point, among the states within 0.1 eV of the edge.", "Spin–orbit coupling on its heavy atoms can change the masses markedly.", "Values are capped at 50 mₑ. A heavier mass is only rough, and the interpolation's noise can make it far too light.", "The remaining notes are on the crystal's structure and ground state.", "The ground state's two gaps alone don't show whether spin–orbit coupling has inverted the bands.", "With spin–orbit coupling a gap in r²SCAN+rVV10 is usually too narrow, unless the bands are inverted, so it needn't be nearer the real one than the gap without."], "caution": "Some of these results are doubtful; see the notes after them.", "values": {"electron_mass_mₑ": 0.71, "electron_masses_by_direction_mₑ": {"in the ab plane": 0.47, "along c": "over 50"}, "electron_density_of_states_mass_mₑ": 1.3, "effective_density_of_conduction_states_at_300_K_per_cm3": 3.6e+19, "conduction_bottom_at": "K", "distance_to_the_next_conduction_band_eV": 0.23, "hole_mass_mₑ": 0.89, "hole_masses_by_direction_mₑ": {"in the ab plane": 0.6, "along c": "over 50"}, "hole_density_of_states_mass_mₑ": 1.4, "effective_density_of_valence_states_at_300_K_per_cm3": 4.2e+19, "valence_top_at": "K", "distance_to_the_next_valence_band_eV": 0.16}, "structure": {"cell": {"a": 3.415, "c": 27.367}, "sites": [["W", "1a", 0, 0, 0], ["W", "1b", "1/3", "2/3", 0.2503], ["Mo", "1a", 0, 0, 0.4864], ["Mo", "1b", "1/3", "2/3", 0.7358], ["Te", "1a", 0, 0, 0.6685], ["Te", "1a", 0, 0, 0.8032], ["Te", "1b", "1/3", "2/3", 0.0676], ["Te", "1b", "1/3", "2/3", 0.9324], ["Se", "1a", 0, 0, 0.1909], ["Se", "1a", 0, 0, 0.3097], ["Se", "1b", "1/3", "2/3", 0.4272], ["Se", "1b", "1/3", "2/3", 0.5457]], "relaxed_in": "r²SCAN+rVV10", "starting_structure": "a calculated one from the Alexandria database"}, "ground_state": {"method": "r²SCAN+rVV10", "program": "dft", "energy_above_hull_meV_per_atom": 53, "magnetic_order": "none"}, "notes_on_the_results": {"notes": ["Electrons, whose edge lies at K: 0.47 mₑ in the ab plane and over 100000 along c, with a harmonic mean of 0.71. Their density-of-states mass, with all bands and valleys, is 1.26 mₑ. At the edge's own wavevector, the next band lies 0.23 eV higher. Among the states within 0.1 eV of the edge, that vertical distance is no smaller.", "Holes, whose edge lies at K: 0.60 mₑ in the ab plane and 870 along c, with a harmonic mean of 0.89. Their density-of-states mass, with all bands and valleys, is 1.41 mₑ. At the edge's own wavevector, the next band lies 0.19 eV lower. Among the states within 0.1 eV of the edge, that vertical distance falls to about 0.16 eV.", "Spin–orbit coupling may invert these bands, which would make these masses false.", "The remaining notes are on the crystal's structure and ground state.", "Another structure of this formula, one from the Materials Project in space group P-3m1, lies 19 meV per atom below the crystal.", "In r²SCAN+rVV10, a gap as narrow as this crystal's is often half the real one, or less."], "on_the_method": {"known_error": "Spin–orbit coupling takes much of this crystal's gap, so these masses can be far off, which our tests don't cover."}}, "run_times": {"this_property": ["r²SCAN+rVV10 single point with band energies, 5 runs (12 atoms, 144 k-points): from 20 s (bands at 27 k-points) to 1.9 min (bands at 320 k-points) on 16 vCPUs (Intel Xeon), summing to 4.3 min.", "r²SCAN+rVV10 single point with band energies (12 atoms, 144 k-points, bands at 1 k-point): 36 s on 4 vCPUs (Intel Xeon).", "BoltzTraP2, band interpolation and Boltzmann transport (12 atoms, 5 bands, 124 irreducible k-points): 4 s on 4 vCPUs (AMD EPYC).", "Together these used 72 vCPU-minutes."]}}